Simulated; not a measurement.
{"formula": "Li6UO6", "space_group": "R-3m", "property": "dielectric response", "method": {"name": "r²SCAN perturbation theory, at 0 K", "program": "dft", "known_error": "In our tests against measurements, in r²SCAN, electronic permittivities under 5, in transition metals' compounds, were typically 10% off (4 crystals), and static ones under 20 were 4% off (85, mostly measured at room temperature), but no tested crystal had Pa or a heavier actinide."}, "notes": ["The indices and the reflectance, at normal incidence, hold well below the gap and above the vibrations, and the polarisability is by Clausius and Mossotti's relation. A single permittivity is a mean over directions, and the single index and the reflectance follow from the mean electronic permittivity. The principal indices are listed lowest first, and the birefringence is their spread.", "Tensors have x along a and y in the plane of a and b, and a Born tensor is that of the atom at its site's listed position, with a row for each direction of the field.", "The listed frequencies are harmonic, at Γ and transverse, with each degenerate set given once. Stability away from Γ wasn't calculated.", "The values leave out spin–orbit coupling.", "The remaining notes are on the crystal's structure and ground state.", "Where empty 5f levels set the gap, that in r²SCAN can be far narrower than a hybrid functional's, and we haven't tested it against measurement.", "With spin–orbit coupling a gap in r²SCAN is usually too narrow, so it needn't be nearer the real one than the gap without."], "caution": "Some of these results are doubtful; see the notes after them.", "values": {"static_permittivity": 6.62, "electronic_permittivity": 3.04, "ionic_permittivity": 3.59, "refractive_index": 1.74, "principal_refractive_indices": [1.699, 1.764, 1.764], "birefringence": 0.065, "reflectance_below_the_gap": 0.073, "electronic_polarisability_Å3_per_formula_unit": 14.4, "static_permittivity_tensor": [[6.92, 0, 0], [0, 6.92, 0], [0, 0, 6.03]], "electronic_permittivity_tensor": [[3.11, 0, 0], [0, 3.11, 0], [0, 0, 2.89]], "born_charges_e": [{"site": "Li", "mean": 1.01, "tensor": [[1.26, 0, 0], [0, 0.76, 0.44], [0, 0.25, 1.02]]}, {"site": "U", "mean": 4.66, "tensor": [[5.02, 0, 0], [0, 5.02, 0], [0, 0, 3.93]]}, {"site": "O", "mean": -1.79, "tensor": [[-2.1, 0.44, -0.87], [0.44, -1.59, 0.5], [-0.84, 0.49, -1.68]]}], "infrared_active_frequencies_cm-1": [193, 290, 317, 352, 362, 425, 482, 523, 529, 578], "permittivity_that_each_adds": [0.0, 0.04, 0.04, 0.21, 0.0, 0.19, 1.51, 0.86, 0.67, 0.06], "other_optical_frequencies_cm-1": [42, 244, 297, 302, 330, 386, 397, 408, 474, 483, 554, 561, 586, 719], "highest_polar_longitudinal_frequency_cm-1": 737}, "structure": {"cell": {"a": 8.368, "c": 7.353}, "sites": [["Li", "18f", 0.3551, 0, 0], ["U", "3a", 0, 0, 0], ["O", "18h", 0.1241, 0.8759, 0.1456]], "relaxed_in": "r²SCAN", "starting_structure": "a calculated one from the Materials Project"}, "ground_state": {"method": "r²SCAN", "program": "dft", "energy_above_hull_meV_per_atom": 0, "magnetic_order": "none"}, "notes_on_the_results": {"notes": ["Of the 3.59 that the ions add to the mean permittivity, 1.51 comes from the vibration at 482 cm⁻¹ (kinetic energy 77% Li and 23% O), 0.86 from that at 523 cm⁻¹ (73% O and 21% Li) and 0.67 from that at 529 cm⁻¹ (53% O and 46% Li). The lowest vibration that adds 0.1 or more is at 352 cm⁻¹ (50% Li and 46% O), and adds 0.21. The polar vibrations' mean frequency, weighted by what each adds and taken over inverse squares, is 484 cm⁻¹.", "The lowest optical vibration's kinetic energy is 58% Li and 42% O, and the highest one's 100% O.", "The lowest vibration at Γ, at 42 cm⁻¹, is too near zero to tell whether the crystal would distort.", "The structure's symmetry forbids piezoelectricity."]}, "run_times": {"this_property": ["r²SCAN DFPT Γ-point phonons, permittivity and Born charges with their ground state (13 atoms, 100 k-points, 192-point k-mesh for the field's response in a reduced basis, 672-point k-mesh for the sum of the electric susceptibility): 2.4 min on 16 vCPUs (AMD EPYC)."]}}